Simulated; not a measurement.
{"formula": "Sc2MgN", "space_group": "Cmcm", "property": "relaxed structure and formation energy", "method": {"name": "r²SCAN", "program": "dft", "known_error": "On compounds other than oxides and halides in our tests, it missed measured formation enthalpies by 0.06 eV per atom and volumes by 1.6% on average. Its competing phases and elements may have used any of our builds. Put on one zero, their energies agreed within 0.13 meV per atom in nine of ten, but about one magnetic run in fifty ended in another state."}, "notes": ["A learned potential took the relaxation's first steps, and DFT finished it. No distortion of lower symmetry was looked for, except any that an order of spins or orbitals brings, so the crystal may be unstable against one.", "The hull is built from a list of measured and predicted phases of these elements, in the same method. Most of those were relaxed by a learned potential and then loosely by DFT, which in a few left the potential's cell as it was.", "In our tests the cohesive energies of 22 transition metals missed by 0.4 eV per atom on average, and a compound carries its elements' errors in proportion.", "The states at the Fermi level are averaged over about 0.1 eV.", "A label such as Sc1 counts that element's sites, in the structure's order.", "The formation energy is relative to hcp Sc (ferromagnetic in r²SCAN, unlike the real metal; the moments lower that metal by about 40 meV per Sc atom), hcp Mg and N₂ molecules.", "Our list of phases has no other structure of this formula, so none was compared."], "caution": "Some of these results are doubtful; see the notes after them.", "structure": {"cell": {"a": 3.203, "b": 18.86, "c": 4.596}, "sites": [["Sc", "4c", 0, 0.125, 0.25], ["Sc", "4c", 0, 0.2862, 0.25], ["Mg", "4c", 0, 0.4569, 0.25], ["N", "4c", 0, 0.7051, 0.25]], "relaxed_in": "r²SCAN", "before_relaxation": {"source": "a calculated one from the Alexandria database", "space_group": "Cmcm", "cell": {"a": 3.222, "b": 18.885, "c": 4.603}, "sites": [["Sc", "4c", 0, 0.1251, 0.25], ["Sc", "4c", 0, 0.2862, 0.25], ["Mg", "4c", 0, 0.4559, 0.25], ["N", "4c", 0, 0.7045, 0.25]]}}, "values": {"formation_energy_eV_per_atom": -1.059, "energy_above_hull_meV_per_atom": 59, "cohesive_energy_eV_per_atom": 4.7, "band_gap_eV": 0.0, "states_at_fermi_level_per_eV_per_atom": 0.64, "unenhanced_sommerfeld_coefficient_mJ_per_K2_per_mol_of_atoms": 1.51, "density_g_per_cm3": 3.07, "volume_Å3_per_atom": 17.35, "magnetic_order": "ferromagnetic", "kind_of_order_is_decided_in_this_method": false, "net_moment_μB_per_formula_unit": 0.48, "dimensions_of_bonding": 3, "is_polar": false, "nearest_neighbours_Å": {"Sc–N": 2.2, "Mg–Mg": 2.82}, "neighbours": {"Sc1": "2 N at 2.20 Å (93° apart), 7 Sc (1 at 3.04, 2 at 3.20 and 4 at 3.26 Å) and 6 Mg (4 at 3.20 and 2 at 3.55 Å)", "Sc2": "4 N (2 at 2.21 and 2 at 2.30 Å), 11 Sc at 3.04 to 3.26 Å and 1 Mg at 3.22 Å", "Mg": "4 Mg (2 at 2.82 and 2 at 3.20 Å, the nearest two 109° apart) and 7 Sc (4 at 3.20, 1 at 3.22 and 2 at 3.55 Å)", "N": "6 Sc (2 at 2.20, 2 at 2.21 and 2 at 2.30 Å) [NSc₆ octahedron, angles 87 to 93°]"}, "lowest_mixture_of_other_formulas": [{"formula": "Sc6N5", "space_group": "C2/m", "share_of_atoms": 0.55, "formation_energy_eV_per_atom": -2.002, "structure_is_from": "Alexandria"}, {"formula": "ScMg", "space_group": "Pm-3m", "share_of_atoms": 0.35, "formation_energy_eV_per_atom": -0.039, "structure_is_from": "the Materials Project"}, {"formula": "ScMg3", "space_group": "P6_3/mmc", "share_of_atoms": 0.1, "formation_energy_eV_per_atom": -0.033, "structure_is_from": "the Materials Project"}], "energy_above_that_mixture_meV_per_atom": 59}, "notes_on_the_results": {"notes": ["Through its 2 N, Sc1 shares an edge with 1 Sc, and corners with 8 Sc (Sc–N–Sc 93 to 180°). Through its 4 N, Sc2 shares edges with 5 Sc, and corners with 10 Sc (Sc–N–Sc 93 to 180°). That count leaves out Mg.", "The magnetic order is undecided, since the lowest states are too close to rank with confidence. DFT often gives a metal weak moments that the real one lacks, so this one's may not be real."]}, "run_times": {"relaxation_and_ground_state": ["The learned potential PET-MAD, first guess at the structure, which DFT may not use (8 atoms): 11 s on 4 vCPUs (AMD EPYC).", "r²SCAN single point, 10 runs (8 atoms): from 12 s (80 k-points, spin-polarised) to 26 s (384 k-points, spin-polarised, light settings) on 4 vCPUs (AMD EPYC), summing to 3.3 min.", "r²SCAN single point, 4 runs (spin-polarised): from 14 s to 24 s (both of those: 16 atoms, 192 k-points, light settings) on 16 vCPUs (AMD EPYC), summing to 75 s.", "r²SCAN relaxation, 4 runs (8 atoms): from 11 s (336 k-points, 5 steps) to 25 s (640 k-points, spin-polarised, 4 steps) on 16 vCPUs (AMD EPYC), summing to 71 s.", "r²SCAN single point with band energies (8 atoms, 640 k-points, bands at 281 k-points, spin-polarised): 21 s on 16 vCPUs (AMD EPYC).", "Together these used 58 vCPU-minutes."]}}